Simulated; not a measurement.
{"formula": "BeO", "space_group": "P6_3mc", "property": "point defect", "of": {"defect": "Cu on Be's site"}, "method": {"name": "r²SCAN supercell at one k-point, searched from several starting structures in PBEsol, corrected for its size, and set against HSE06's band edges, with the energies of the states that are stable or nearly so from a larger supercell of 224 atoms", "program": "VASP 6.6.1, with our DFT code for the band edges and the permittivity, and pydefect 0.10.1 for the correction", "known_error": "Twenty-four acceptors' levels were 0.26 eV from measured ones on average, and mostly too deep; formation energies were 0.5 eV off for Schottky and Frenkel pairs, nearly all in halides, and a like calculation of neutral oxygen vacancies was 0.8 eV off; those tests had no larger supercell, with which 21 acceptors' error fell from 0.22 to 0.16 eV."}, "notes": ["Charges from +3 to −3 were calculated, in a supercell of 104 atoms whose images lie 9.7 Å apart. There, at one mean-value k-point, away from Γ, VASP relaxed 28 defect structures with PBEsol, and then, with r²SCAN, the best at each charge that the defect held. A relaxation stops, often at its first step in the second functional, once it is predicted to gain under 4 meV more in the first or 8 meV in the second, and that gain is counted. One that runs out of steps may have up to 50 meV left. The size correction (after Kumagai and Oba) uses a static permittivity of 6.7 to 7.5 by axis.", "The remaining notes are on the crystal's structure and ground state.", "The gap in r²SCAN is typically 20 to 30% too narrow, by our tests."], "caution": "Some of these results are doubtful; see the notes after them.", "structure": {"cell": {"a": 2.691, "c": 4.37}, "sites": [["Be", "2b", "1/3", "2/3", 0], ["O", "2b", "1/3", "2/3", 0.3777]], "relaxed_in": "r²SCAN", "starting_structure": "a measured one from the Crystallography Open Database"}, "values": {"host_band_gap_eV": 9.57, "stable_charges": [2, 1, 0, -1, -3], "transition_levels": [{"charges": "+2/+1", "above_valence_band_eV": 0.3, "below_conduction_band_eV": 9.27}, {"charges": "+1/0", "above_valence_band_eV": 1.72, "below_conduction_band_eV": 7.86}, {"charges": "0/-1", "above_valence_band_eV": 4.15, "below_conduction_band_eV": 5.42}, {"charges": "-1/-3", "above_valence_band_eV": 9.34, "below_conduction_band_eV": 0.23}], "formation_energy_with_fermi_level_at_valence_band_top_eV": {"+2": -0.03, "+1": 0.27, "0": 1.99, "-1": 6.14, "-3": 24.82}, "formation_energy_with_fermi_level_in_mid_gap_eV": 1.35, "growth_for_these_energies": {"favours_the_defect": "most", "chemical_potentials_from_elements_at_0_K_eV": {"Cu": -0.44, "Be": -4.86}, "in_equilibrium_with": ["solid CuO from the Materials Project"]}, "unpaired_electrons": {"+2": 1, "+1": 2, "0": 1, "-1": 0, "-3": 0}, "capture_of_a_carrier": {"charge_before": 0, "captures": "electron", "zero_phonon_line_eV": 5.42, "relaxation_energy_eV": 1.1, "mean_phonon_energy_meV": 108, "huang_rhys_factor": 10.2, "classical_barrier_to_nonradiative_capture_eV": 4.28, "emission_peak_if_radiative_eV": 4.33, "emission_width_at_300_K_eV": 0.82}}, "ground_state": {"method": "r²SCAN", "program": "our DFT code", "energy_above_hull_meV_per_atom": 0, "magnetic_order": "none"}, "notes_on_the_results": {"notes": ["Aligned by the mean electrostatic potential, HSE06's valence-band top lies 0.88 eV below r²SCAN's, and its conduction-band bottom 0.12 eV above r²SCAN's, whose gap is 8.58 eV with the supercell's settings. Unless it is said below, a deep level stays put while those edges move, so its depth changes by that edge's shift.", "With r²SCAN, VASP also relaxed the states that are stable or nearly so in a larger supercell, of 224 atoms whose images lie 12.5 Å apart, and corrected them likewise. That changed their energies by −0.09 eV at +2, −0.03 eV at +1, −0.05 eV at 0, −0.09 eV at −1, −0.17 eV at −2 and −0.30 eV at −3. The results include those changes, while the structures, the relaxation that follows a capture and any other state's energy are the first cell's. Counting from the valence-band top, the first cell alone gave (+2/+1) at 0.24 eV; (+1/0) at 1.73 eV; (0/−1) at 4.19 eV; (−1/−3) at 9.45 eV. A still larger cell might move (−1/−3) by up to as much again, either way.", "The level (−1/−3) takes more than one electron at once (negative U), and there the charge −2 lies 0.62 eV higher with its hole self-trapped (and its self-interaction taken out).", "At a charge of −1, it has 4 O at 1.90 to 1.95 Å, where Be had 4 O at 1.64 Å. At a charge of 0, with one unpaired electron and 72% of the atoms' spin on one Cu, it has 4 O at 1.83 to 1.89 Å, where Be had 4 O at 1.64 Å. At a charge of +1, with two unpaired electrons and 50% of the atoms' spin on one Cu, it has 4 O at 1.82 to 1.87 Å, where Be had 4 O at 1.64 Å. At a charge of −3, it has 4 O at 1.97 to 2.32 Å and 3 Be at 2.07 to 2.39 Å, where Be had 4 O at 1.64 Å, and 2 O atoms have moved 0.7 to 0.8 Å away from the defect's site. At a charge of +2, with one unpaired electron and 63% of the atoms' spin on one Cu and one O, it has 5 O at 1.81 to 1.90 Å, where Be had 4 O at 1.64 Å, and lies 0.3 Å off the site.", "At a charge of 0 the defect can capture an electron from the conduction-band bottom, which frees 5.42 eV. The atoms then move, by 1.3 amu^½ Å in mass-weighted distance, and give 1.10 eV to phonons, so the emission peaks at 4.33 eV. Of that relaxation, 0.43 eV is the correction for the cell's size, mostly for the ions' polarisation beyond it. The motion and its forces are only those within the cell. By the forces that set off that motion, the phonons' mean energy is 108 meV, and so the Huang–Rhys factor is 10. That makes the band 0.81 eV wide at half its height in the cold, and 0.82 eV at 300 K. The two states' parabolas cross 4.3 eV up, which is the classical barrier to capture without light. Any error in HSE06's gap passes into these energies. Stiff modes rule the phonons' mean energy, so the Huang–Rhys factor is a lower bound. In our tests in GaN, this method's emission peaks were 0.15 to 0.9 eV too low.", "At a charge of +1 at least one starting structure didn't settle, or rearranged the whole cell, and is left out. Where Cu has a partly filled d or f shell, its levels are less sure, since r²SCAN misplaces such a shell. That near the conduction-band bottom, and at so high a charge, (−1/−3) may not lie in the gap at all, given the error of the correction for the cell's size.", "With the Fermi level at the valence-band top, the formation energy is 1.42 eV at a charge of +3 and 16.10 eV at −2. By these runs those charges are never stable, and in a larger cell the defect may not keep +3.", "O₂ is taken as no richer than at 1000 K and 1 bar, and all else is at 0 K. With the Fermi level less than 0.02 eV above the valence-band top, or less than 3.44 eV below the conduction-band bottom, its energy is below zero, so it would form until it had pushed the Fermi level back.", "The size correction reaches 2.3 eV in the first supercell, so the energy at a charge of −3 is less sure. The level (+2/+1) lies inside r²SCAN's own valence band, and would leave the gap if it moved with that edge to HSE06's. By this method, the last hole at a charge of +2 is bound hardly more deeply, if at all, than one that traps itself in the perfect crystal, which gains 0.62 eV with its self-interaction avoided. So it may belong or pass to the host, and that charge may not be stable. Each charge's spin was chosen in PBEsol, at a k-point that splits degenerate levels, so a higher one may be the true one. Only the nearest neighbours are listed, so longer bonds may be left out. HSE06 often makes so wide a gap too narrow, by a few tenths of an eV or, in the widest, by over 2 eV, so levels may lie further from one edge or both than is given, and one just inside the true gap may be missed. The edges' error also passes into the formation energies of charged states, and of those with a shallow or localised carrier."]}, "run_times": {"this_property": ["Our DFT code, r²SCAN single point (4 atoms, 486 k-points): 7 s on 4 vCPUs (Intel Xeon Platinum 8259CL).", "Our DFT code, HSE06 single point (4 atoms, 245 k-points): 2 s on 16 vCPUs (AMD EPYC).", "Our DFT code, r²SCAN single point with band energies (4 atoms, 847 k-points, bands at 4 k-points): 4 s on 4 vCPUs (AMD EPYC).", "Our DFT code, r²SCAN DFPT Γ-point phonons, permittivity and Born charges with their ground state (4 atoms, 486 k-points, 486-point k-mesh for the density and further k-points of its own for the field's response): 9 s on 4 vCPUs (AMD EPYC).", "pydefect, finite-size charge corrections, 48 runs: 2 to 4 s each on 4 vCPUs, summing to 1.9 min.", "Its runs, timed or not, include those on the perfect crystal, and any on an element, but not those behind its hull of competing phases."]}}